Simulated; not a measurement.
{"formula": "BaCO3", "space_group": "Pmmn", "property": "doping limits", "method": {"name": "r²SCAN supercells of the charged native defects, at one k-point, corrected for their size, and set against HSE06's band edges", "program": "VASP 6.6.1, with our DFT code for the band edges and the permittivity, and pydefect 0.10.1 for the correction", "known_error": "Where two crystals' limits differed by 0.75 eV or more, the one with the lower value had reached the higher measured carrier density in 26 of 26 p-type pairs, mostly against three oxides, and 36 of 47 n-type ones, and in wide gaps the limits can be too hopeful by 0.7 eV or more."}, "notes": ["The limits are from vacancies of Ba, C and O; the vacancy of a whole CO₃ ion; interstitial Ba, C and O; the antisites O on Ba, O on C, Ba on O and C on O. Net charges are in brackets, with any spin. With its electrons paired, each is taken at its usual charges, or, if it has none, at growing charges of both signs, up to one that is too great for it, and beyond 4 only as far as its ions' full charges lead. Unpaired electrons are tried where one of those states has a level for them. A listed state needn't be the defect's stable one anywhere in the gap, and at a high charge may include carriers that the host traps beside it. No molecular ion was calculated as an interstitial. The supercell has 80 atoms, and its images lie 10.8 Å apart. There, at one mean-value k-point, away from Γ, VASP relaxed 72 defect structures with PBEsol, and then, with r²SCAN, each defect's best at each charge that it held. A relaxation stops, often at its first step in the second functional, once it is predicted to gain under 4 meV more in the first or 8 meV in the second, and that gain is counted. One that runs out of steps may have up to 50 meV left. The size correction (after Kumagai and Oba) uses a static permittivity of 10.7 to 15.8 by axis.", "A limit is the Fermi level at which the first of these native defects costs nothing, and says nothing of whether a dopant dissolves or is shallow.", "The remaining notes are on the crystal's structure and ground state.", "The gap in r²SCAN is typically 20 to 30% too narrow, by our tests."], "caution": "Some of these results are doubtful; see the notes after them.", "values": {"host_band_gap_eV": 6.47, "p_type_limit_above_valence_band_eV": 0.88, "n_type_limit_below_conduction_band_eV": 1.74, "growth_for_these_limits": "the best for each doping", "are_only_lower_bounds": true}, "structure": {"origin_choice": 2, "cell": {"a": 5.188, "b": 5.539, "c": 4.627}, "sites": [["Ba", "2a", 0.25, 0.25, 0.1226], ["C", "2b", 0.25, 0.75, 0.4952], ["O", "2b", 0.25, 0.75, 0.216], ["O", "4e", 0.25, 0.5486, 0.6342]], "relaxed_in": "r²SCAN", "starting_structure": "a calculated one from the Materials Cloud three-dimensional crystals database, as copied in the data set Massive Atomic Diversity"}, "ground_state": {"method": "r²SCAN", "program": "our DFT code", "energy_above_hull_meV_per_atom": 47, "magnetic_order": "none"}, "notes_on_the_results": {"notes": ["Aligned by the mean electrostatic potential, HSE06's valence-band top lies 0.89 eV below r²SCAN's, and its conduction-band bottom 0.40 eV above r²SCAN's, whose gap is 5.19 eV with the supercell's settings. The chemical potentials are bounded by the crystal's competing phases, calculated in our DFT code with r²SCAN at 0 K, and by O₂ at 1000 K and 1 bar, with free energies from CODATA and the NIST-JANAF tables. Any lower form of its own formula is ignored.", "p-type limit: 0.88 eV, counted from the valence-band top into the gap. With the Fermi level there, the CO₃ vacancy (2+) costs nothing. This is in the growth that favours p-type doping most, with chemical potentials, counted from the elements at 0 K, of −6.82 eV for Ba, −1.89 eV for C and −1.10 eV for O, in equilibrium with O₂ gas at 1000 K and 1 bar and solid CO₂ from the Materials Project.", "In that growth, with the Fermi level at the valence-band top, the formation energies, in the order in which the donors would pin it, are −1.75 eV for the CO₃ vacancy (2+), −1.34 eV for the O vacancy (2+), 1.08 eV for the O vacancy (+, spin 1/2), 3.96 eV for C on O (2+), 6.49 eV for Ba on O (2+), 5.39 eV for C on O (+, spin 1/2) and 11.08 eV for Ba on O (+, spin 1/2). For interstitial Ba (2+), interstitial C (4+), a lower form of Ba on O (2+), Ba on O (4+), Ba on O (3+) and C on O (4+) there is only a rough estimate from PBEsol, by which each would pin the Fermi level later. Around the CO₃ vacancy (2+), its 4 nearest Ba (at first 3.14 to 3.26 Å away) move about 0.15 Å outwards, and its 4 nearest C (at first 3.79 Å away) move about 0.15 Å inwards, counted from where the ion's middle was.", "n-type limit: 1.74 eV, counted from the conduction-band bottom into the gap. With the Fermi level there, the Ba vacancy (2−) costs nothing. This is in the growth that favours n-type doping most, with chemical potentials, counted from the elements at 0 K, of −2.27 eV for Ba, 0.00 eV for C and −3.25 eV for O, in equilibrium with elemental C and solid BaO from the Materials Project.", "In that growth, with the Fermi level at the conduction-band bottom, the formation energies, in the order in which the acceptors would pin it, are −3.48 eV for the Ba vacancy (2−), −2.93 eV for interstitial O (2−), −5.50 eV for the C vacancy (4−), −5.33 eV for O on Ba (4−), −5.24 eV for the C vacancy (5−, spin 1/2), −3.04 eV for the C vacancy (3−, spin 1/2), −4.84 eV for O on C (6−), −3.01 eV for O on C (4−), −3.72 eV for O on C (5−, spin 1/2), −1.79 eV for O on Ba (3−, spin 1/2), −0.69 eV for C on O (2−), −1.37 eV for C on O (4−), −0.99 eV for C on O (3−, spin 1/2), −0.08 eV for O on C (3−, spin 1/2), 0.97 eV for C on O (−, spin 1/2), 1.99 eV for O on Ba (2−), 1.24 eV for interstitial O (−, spin 1/2), 2.99 eV for O on C (2−), 2.62 eV for the Ba vacancy (−, spin 1/2), 6.43 eV for O on Ba (−, spin 1/2) and 6.62 eV for O on C (−, spin 1/2). Where a defect costs more at a greater charge, by these energies it never takes that charge with the Fermi level in the gap. For a lower form of O on C (6−) and Ba on O (2−) there is only a rough estimate from PBEsol, by which each would pin the Fermi level later. Around the Ba vacancy (2−), its 12 nearest O (at first 2.80 to 3.04 Å away) move about 0.1 Å outwards, and its 4 nearest C (at first 3.14 to 3.26 Å away) move about 0.05 Å outwards.", "HSE06 often falls short in a gap this wide. DD-RSH-CAM, a hybrid whose exact exchange follows the crystal's screening in r²SCAN, puts the band edges 8.8 eV apart, by our DFT code and without spin–orbit coupling. In oxides that is often 0.5 eV or more too wide. With its edges in place of HSE06's, the same defects would give a p-type limit of 2.42 eV and an n-type limit of 2.51 eV. That can't be trusted across so large a difference, but the limits from HSE06 are probably too hopeful.", "O on Ba (2+), O on Ba (+), O on C (2+), O on C (+), C on O (6+) and C on O (5+) are left out, since each doesn't hold that charge here, and takes electrons from the valence band or from distant atoms. Ba on O (4−) is left out, since it doesn't hold that charge here, and gives electrons to the conduction band or to distant atoms. Whether a defect holds a charge was tested only in PBEsol or r²SCAN, so a state that is left out might be held with the Fermi level between r²SCAN's band edge and HSE06's. The p-type limit lies beyond r²SCAN's own band edge, so such a state could pin the Fermi level sooner. One of the runs for each of O on Ba (2+), C on O (4+), C on O (6+) and O on Ba (4−) gave no usable energy, so a cheaper form may have been missed. A hole or an electron in a wide orbital that is made of a band's own states is taken to move with that band's edge from r²SCAN to HSE06. The formation energies above include that change, which is 0.89 eV for the Ba vacancy (−, spin 1/2).", "The remaining notes are on the crystal's structure and ground state.", "The crystal lies 47 meV per atom above another structure of this formula, a measured one (COD 9013804) in space group Pnma."]}, "run_times": {"this_property": ["Our DFT code, r²SCAN single point (10 atoms, 72 k-points): 6 s on 4 vCPUs (AMD EPYC).", "Our DFT code, HSE06 single point with band energies (10 atoms, 36 k-points, bands at 4 k-points): 25 s on 16 vCPUs (AMD EPYC).", "Our DFT code, r²SCAN single point with band energies (10 atoms, 192 k-points, bands at 4 k-points): 10 s on 4 vCPUs (AMD EPYC).", "Our DFT code, r²SCAN DFPT Γ-point phonons, permittivity and Born charges with their ground state (10 atoms, 72 k-points, further k-points of its own for the field's response): 20 s on 16 vCPUs (AMD EPYC).", "pydefect, finite-size charge corrections, 94 runs: 2 to 8 s each on 4 vCPUs, summing to 4.1 min.", "Our DFT code, r²SCAN DFPT permittivity and Born charges with their ground state (10 atoms, 72 k-points, further k-points of its own for the field's response): 5 s on 16 vCPUs (AMD EPYC).", "Our DFT code, RPA@r²SCAN dielectric matrix at one q-point with its ground state (10 atoms, 4 k-points, 1,193 empty bands, 150 eV screening cutoff): 12 s on 16 vCPUs (AMD EPYC).", "Our DFT code, DD-RSH-CAM single point (10 atoms, 36 k-points): 14 s on 16 vCPUs (AMD EPYC).", "Our DFT code, DD-RSH-CAM's screened stand-in single point with band energies (10 atoms, 36 k-points, bands at 4 k-points): 31 s on 16 vCPUs (AMD EPYC).", "Its runs, timed or not, include those on the perfect crystal, and any on an element, but not those behind its hull of competing phases."]}}